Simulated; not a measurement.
{"formula": "Ti2TaCo3", "space_group": "P4/mmm", "property": "magnetocrystalline anisotropy and orbital moments", "method": {"name": "r²SCAN with spin–orbit coupling, in the projected form, by second variation, summed by tetrahedra", "program": "dft", "known_error": "On 20 ferromagnetic metals in our tests, given their measured structures and orders, it had the measured easy direction for 16 and the anisotropy constant within a factor of two for 10, but another order can reverse its sign. r²SCAN has no unique form for spins that can tilt. On 60 random magnets with small cells, in the DFT code but with smearing, older PAW data and coarser k-meshes, the spin–orbit part in its multicollinear form, which we trust less, differed from the projected form's by a median of 21%, and had the other sign for 6. In the projected form, second variation came within 10% of self-consistent runs for 56 of the 58 of those that had both."}, "notes": ["With so heavy an element, second variation can be a third off a self-consistent result.", "The anisotropy is for 0 K, and includes the dipolar energy. We haven't tested the orbital moments against measurements.", "An element's sites are numbered as they come in the structure.", "The remaining notes are on the crystal's structure and ground state.", "r²SCAN puts the magnetic metals Cr, Fe and Co too low in energy beside many of their compounds, so one that has been made can seem unstable, most of all where that element is among its competing phases.", "r²SCAN can give a metal moments that are too large, or that the real one lacks, and can choose the wrong order."], "values": {"anisotropy_constant_MJ_per_m3": -2.03, "anisotropy_energy_meV_per_magnetic_atom": -0.35, "easy_plane_at_right_angles_to": "c", "direction_is_clear_of_the_k_point_error": true, "field_that_turns_it_out_of_the_plane_T": 9.7, "spin_magnetisation_T": 0.53, "orbital_moments_μB": {"spins along c": {"Ti": -0.005, "Ta": -0.061, "Co1": 0.042, "Co2": 0.068}, "spins along a": {"Ti": -0.016, "Ta": -0.07, "Co1": 0.042, "Co2": 0.07}}}, "structure": {"cell": {"a": 3.015, "c": 9.06}, "sites": [["Ti", "2g", 0, 0, 0.3364], ["Ta", "1a", 0, 0, 0], ["Co", "1d", 0.5, 0.5, 0.5], ["Co", "2h", 0.5, 0.5, 0.1742]], "relaxed_in": "r²SCAN", "starting_structure": "a calculated one from the Alexandria database"}, "ground_state": {"method": "r²SCAN", "program": "dft", "energy_above_hull_meV_per_atom": 6, "magnetic_order": "ferromagnetic"}, "notes_on_the_results": {"notes": ["Spin–orbit coupling is added to the collinear state by second variation. In r²SCAN the spin moments within atomic spheres are Ti −0.23, Ta 0.18, Co1 1.40, Co2 1.56 μB.", "The spins lie in the plane at right angles to c. Along c they cost 0.348 meV per magnetic atom more, so K = −2.03 MJ/m³, to within about 0.11 from the k-points and how they are summed.", "In meV per magnetic atom, the energy along a less that along c is made of −0.333 from spin–orbit coupling in second variation with smearing, −0.014 from removing the smearing and −0.001 from the dipolar fields between the atoms (without a sample's shape). Half the change in each element's spin–orbit energy is Ti +0.030, Ta −0.375, Co +0.016. That splits what two elements cause together equally between them, and would add up to the first part if second order were exact.", "Orbital moments are means over a site's atoms, projected on orthogonalised (Löwdin) atomic orbitals, in second variation, and positive where parallel to the atom's spin.", "As a magnet it has no easy axis, and so no magnetic hardness.", "The dipolar part is summed over the spin density of the run without spin–orbit coupling. It leaves out each atom's field on itself, taking an atom to be all the points that lie nearest to it.", "In its projected form, r²SCAN sees the spin density only along the direction that is being tested, so a tilt of the spins away from that direction has no exchange field.", "The finest k-mesh has 3,456 points. The directions' energies are summed on it by tetrahedra, which have no smearing but converge more slowly with the k-mesh. The density, the spin and orbital moments and the elements' shares have a Gaussian smearing of 0.1 eV. The PAW data and the cutoff, of 561 eV, are the defaults of the DFT code."]}, "run_times": {"this_property": ["r²SCAN single point (6 atoms, 432 k-points, spin-polarised): 16 s on 4 vCPUs (Intel Xeon).", "NumPy and SciPy, dipolar sum over the spin density: 3 s on 4 vCPUs (Intel Xeon).", "r²SCAN single point with force-theorem magnetic anisotropy, continued from the converged state (6 atoms, 432 k-points, 3,456-point k-mesh for the non-self-consistent bands, spin-polarised): 2.0 min on 4 vCPUs (Intel Xeon).", "Together these used 9.2 vCPU-minutes."]}}